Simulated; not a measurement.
{"formula": "Ca3Cu4Zn4", "space_group": "Immm", "property": "plasma frequency and Fermi velocity", "method": {"name": "r²SCAN", "program": "The DFT code and BoltzTraP2 26.3.1", "known_error": "In our tests on 28 metals, its plasma frequencies missed the measured ones by 13% in the median and were mostly too high, most of all in the magnets Fe and FeSn, at 1.7 and 2.6 times the measured."}, "notes": ["BoltzTraP2 interpolated the bands from 1208 irreducible k-points. The sums over the Fermi surface are at 300 K, without spin–orbit coupling. The plasma frequency is Drude's, unscreened. All electrons are taken to have one mean free path λ, which isn't calculated. Correlations that make electrons heavier are left out."], "caution": "The crystal's structure or ground state is in some doubt; see the notes after the results.", "structure": {"cell": {"a": 3.976, "b": 4.157, "c": 25.388}, "sites": [["Ca", "2a", 0, 0, 0], ["Ca", "4j", 0.5, 0, 0.3523], ["Cu", "4i", 0, 0, 0.4522], ["Cu", "4j", 0.5, 0, 0.1937], ["Zn", "4i", 0, 0, 0.2511], ["Zn", "4j", 0.5, 0, 0.0977]], "relaxed_in": "r²SCAN", "starting_structure": "a calculated one from the Alexandria database"}, "values": {"plasma_frequency_eV": 5.4, "rms_fermi_velocity_1e5_m_per_s": 6.78, "resistivity_times_mean_free_path_1e-16_ohm_m2": 12.2, "lowest_plasma_frequency_eV": 5.15, "highest_plasma_frequency_eV": 5.78, "resistivity_times_mean_free_path_along_best_axis_1e-16_ohm_m2": 10.6, "resistivity_times_mean_free_path_along_worst_axis_1e-16_ohm_m2": 13.5}, "ground_state": {"method": "r²SCAN", "program": "dft", "energy_above_hull_meV_per_atom": 49, "magnetic_order": "none"}, "notes_on_the_results": {"notes": ["The plasma frequency is 5.78 eV along b, 5.25 along a and 5.15 along c, with a root mean square of 5.40. On their own k-mesh, these sums have 0.46 states per eV and atom at the Fermi level.", "The resistivity times λ is 10.6 × 10⁻¹⁶ Ω m² along b, 12.7 along a and 13.5 along c, with a harmonic mean of 12.2.", "The remaining notes are on the crystal's structure and ground state.", "Another structure of this formula, one from Alexandria in space group I-43m, lies 23 meV per atom below the crystal."]}, "run_times": {"this_property": ["r²SCAN single point with band energies, 8 runs (11 atoms, 200 k-points): from 10 s (bands at 86 k-points) to 24 s (bands at 320 k-points) on 16 vCPUs, summing to 2.5 min.", "BoltzTraP2, band interpolation and Boltzmann transport, 4 runs (11 atoms, 11 bands): from 10 s (86 irreducible k-points) to 17 s (1,208 irreducible k-points) on 4 vCPUs (AMD EPYC), summing to 49 s.", "Together these used 44 vCPU-minutes."]}}